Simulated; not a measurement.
{"formula": "TaW3", "space_group": "Immm", "property": "phonon-limited electrical resistivity", "method": {"name": "Harmonic phonons and their coupling to the electrons by linear response in PBEsol, with spin–orbit coupling, and then the Boltzmann equation, whose result our own script scales to the converged plasma energy", "program": "dft", "known_error": "In our tests on 16 heavy metals it gave 0.6 to 1.3 times the measured resistivities, and typically 0.85 times."}, "notes": ["Its metals are perfectly ordered here, and a real alloy of them may not be. The resistivity is the ordered model's. Scattering by disorder is left out, and can far outweigh the phonons', so the disordered alloy's may be many times higher.", "The mesh of phonons stands for a supercell 11 Å wide. The electrons' smearing of 0.4 eV, with which the phonons were calculated, can hide a weak charge-density wave. For the sums over the Fermi surface, the phonons and their coupling were interpolated onto a much denser mesh.", "The resistivity that is given without an axis is the inverse of the conductivity's mean over directions, the mean free path is a mean too, and the plasma energy a root mean square.", "In our tests on 19 superconductors, which were without spin–orbit coupling, λ in PBEsol missed the value inferred from experiment by a factor of 1.4 on average.", "It's in PBEsol since the DFT code's linear response in r²SCAN doesn't take spin–orbit coupling."], "caution": "Some of these results are doubtful; see the notes after them.", "values": {"resistivity_300K_microohm_cm": 4.5, "resistivity_by_axis_300K_microohm_cm": {"a": 4.3, "b": 4.4, "c": 4.8}, "resistivity_rise_300K_percent_per_K": 0.37, "resistivity_77K_microohm_cm": 0.61, "resistivity_of_8nm_wire_along_best_of_three_axes_300K_microohm_cm": 18, "current_weighted_mean_free_path_300K_nm": 26, "drude_lifetime_300K_fs": 26, "electronic_thermal_conductivity_by_wiedemann_franz_300K_W_per_m_K": 160, "plasma_energy_eV": 6.4, "plasma_energy_by_axis_eV": {"a": 6.6, "b": 6.5, "c": 6.1}, "root_mean_square_fermi_speed_1e6_m_per_s": 0.81, "states_of_both_spins_at_fermi_level_per_eV_per_atom": 0.39, "electron_phonon_coupling_lambda": 0.17, "transport_electron_phonon_coupling": 0.17, "phonon_energy_below_which_half_of_the_transport_coupling_lies_meV": 20, "phonon_energy_below_which_half_of_the_resistivity_at_77K_lies_meV": 19}, "structure": {"cell": {"a": 3.196, "b": 4.516, "c": 9.052}, "sites": [["Ta", "2a", 0, 0, 0], ["W", "2c", 0.5, 0.5, 0], ["W", "4j", 0.5, 0, 0.2535]], "relaxed_in": "r²SCAN", "starting_structure": "a calculated one from the Open Quantum Materials Database"}, "ground_state": {"method": "r²SCAN", "program": "dft", "energy_above_hull_meV_per_atom": 5, "magnetic_order": "none"}, "notes_on_the_results": {"notes": ["The values aren't for the structure given, but for the one to which it relaxes again in PBEsol without spin–orbit coupling, where its volume is 1.5% smaller.", "In μΩ cm, the resistivity is 1207 times the transport coupling, λ_tr, over the square of the plasma energy in eV, times 0.95 for how fully 300 K excites the phonons, and times 0.95 for the rest: the current favours the states that scatter least, and the bands change within kT of the Fermi level. The rise with temperature and the value at 77 K are by Ziman's formula, which at 77 K lay 10 to 80% above the full Boltzmann equation in our tests.", "The wire is a square one along b, the best of three directions at right angles, whose walls scatter every electron diffusely. Wires in other directions may differ: in our two tests on cubic metals, they gave up to 7% more in NiAl, and about twice as much in ReO₃.", "The mean free path isn't scaled to the converged plasma energy, and its convergence with the mesh for the Fermi surface wasn't checked. With an eighth of the points on the mesh for the Fermi surface, the resistivity comes out within 1%, and the wire's differs by 4%. The density of states on the mesh for the Fermi surface is 4% below the converged one, so λ is probably about as much too low. The figure that is given for the states at the Fermi level is the converged one, and not the mesh's. The phonons' own mesh wasn't refined. At q = (0, 0.5, 0.5) and q = (0.5, 0, 0.5) in the reciprocal axes of the cell that is given, where a distortion would double the primitive cell, the phonons are merely interpolated, so an instability there could be missed."]}, "run_times": {"this_property": ["PBEsol single point (4 atoms, 128 k-points): 4 s on 4 vCPUs (AMD EPYC).", "PBEsol relaxation, 2 runs (4 atoms): 7 s (512 k-points, 6 steps) and 21 s (3,456 k-points, 7 steps) on 4 vCPUs (AMD EPYC).", "PBEsol+SOC DFPT electron–phonon coupling with its ground state, Boltzmann resistivity and Eliashberg equations (4 atoms, 432 k-points, 16-point q-mesh, 8,192-point fine k- and q-mesh): 1.9 h on 60 vCPUs (Intel Xeon).", "Together these used 113 vCPU-hours."]}}